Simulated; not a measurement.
{"property": "adsorption energy", "adsorbate": "CHF3", "adsorbate_name": "trifluoromethane", "adsorbate_formula": "CHF3", "surface": "TiN(111), with a full layer of NH in the places of the next N", "series": ["Adsorption of the fluoromethanes on TiN(111), with a full layer of NH in the places of the next N, changing the number of F", "Adsorption of compounds of C on TiN(111), with a full layer of NH in the places of the next N, changing the ligands", "Adsorption of CHF3 on NHx-ended nitrides, changing the nitride", "Adsorption of CHF3 on TiN(111), changing how the surface is ended"], "definition": "The energy of the slab with one adsorbate, less those of the relaxed clean slab and the free adsorbate, so that a negative one means binding. It has no zero-point, thermal or spin–orbit term.", "method": "Plane-wave PAW DFT, with a dipole correction and Gaussian smearing of 0.2 eV, extrapolated to none. r²SCAN+rVV10 relaxed the slabs at a cutoff of 570 eV with a shifted 2×2 mesh, and their energies are single points with a shifted 3×3 mesh. rev-vdW-DF2 and vdW-DF2 each relaxed the lowest structure and its references again, with no search of its own (so a looser form may be lower in it) and with the slab scaled to its own lattice, at 510 eV (570 for vdW-DF2). The free adsorbate is in a box, at Γ with 0.01 eV of smearing. The DFT code's cutoffs are the middle of a smooth edge, and its single points have its search for lower electronic states. The slab's runs have no spin.", "slab": "The slab was cut from the bulk crystal, with 7 atomic layers, of which 4 are Ti. The lowest 3 are held at the bulk's places. A held layer of O covers its back. Its cell has 48 Ti, 48 N, 12 H and 12 O, and one adsorbate on one side, which is 1.08 per nm².", "search": "The learned potential PET-MAD with D3 and another learned potential proposed poses from 208 starts and 48 further moves. DFT took a few steps in 10 trials, and went on to relax 4. The search was for the whole molecule, and didn't look for its reactions, whose products may lie much lower. Starts were put in contact, so a barrier may lie between the gas and a structure here.", "known_errors": "This sort of face wasn't checked against measurements. On others r²SCAN+rVV10 mostly bound small adsorbates too strongly, with mean errors of 23% for atoms, radicals and CO on bare metals, 31% for other molecules there and 41% on bare conducting compounds. Against the RPA on its own structures, on Cu, Ru, Mo and TiN, r²SCAN+rVV10 bound molecules more strongly by 0.42 eV on average (44%, in 38 cases), and atoms and radicals by 0.45 eV (12%, in 17). rev-vdW-DF2 did so by 21% and 13%. In 70 random cases, two searches that were at least as thorough as this one differed by over 0.05 eV in five (by up to 1.2 eV, or about 50%), and in a sixth only one of them found a minimum with the molecule whole. So a lower structure is missed in a few per cent or more. In 25 cases, 1.3 to 2 times the area moved the energy by 0.02 eV on average (1%), and 0.19 at most. On ten metallic faces two more held layers moved CO's and O's energies by 0.06 eV on average (2%), and by 0.13 at most.", "notes": ["The full, ordered layer is an idealised ending."], "adsorption_energy_eV": {"r²SCAN+rVV10": -0.32, "rev-vdW-DF2": -0.25, "vdW-DF2": -0.25}, "agreement": "The 3 functionals agree on the sign. They span 0.07 eV, or 22% of r²SCAN+rVV10's value.", "in_r²SCAN+rVV10": {"geometry": {"about": "A bond here is a distance within 0.4 Å of the sum of two covalent radii, or 0.3 Å with H.", "binding": "No atom of it is within bonding distance of the surface, and it has no ordinary hydrogen bond.", "pair_that_comes_nearest_to_a_bond_ang": {"adsorbate H to surface Ti": 3.26}, "height_of_its_lowest_C_over_the_outermost_N_ang": 2.81, "its_most_changed_bonds_free_and_adsorbed_ang": {"C–F": [[1.338, 1.345], [1.338, 1.344], [1.339, 1.345]], "C–H": [[1.091, 1.092]]}, "largest_move_in_the_slab_but_for_H_ang": {"Ti": 0.03}, "shortest_distance_to_its_periodic_images_ang": 8.52}, "parts_of_the_energy_eV": {"straining_the_slab": 0.08, "straining_the_adsorbate": 0.01, "joining_the_two_in_those_shapes": -0.41}, "rVV10's_term_within_the_whole_eV": -0.17, "bader_charges_e": {"net_on_the_adsorbate's_atoms": -0.04}, "dipole_of_the_free_adsorbate_debye": 1.56, "work_function_clean_and_covered_eV": [2.49, 3.2], "d_band_centre_of_the_clean_site_from_the_fermi_level_eV": {"Ti": 1.08}, "vibrations": {"about": "Harmonic and unscaled. The slab is fixed. Modes against the surface are rough, and those under 100 cm⁻¹ aren't listed.", "free_per_cm": [3102, 1376, 1375, 1133, 1128, 1125, 696, 503, 503], "adsorbed_per_cm": [3102, 1404, 1403, 1111, 1099, 1098, 688, 500, 500, 101, 101], "change_of_zero_point_energy_on_adsorption_eV": 0.02}, "other_relaxed_structures": [{"binding": "No atom of it is within bonding distance of the surface, and it has no ordinary hydrogen bond.", "energy_from_the_same_zero_eV": -0.29}], "structure": {"about": "In Å, from the slab's nearest atom, with z along the outward normal.", "cell_ang": [[10.347, 0.0, 0.0], [-5.174, 8.961, 0.0], [0.0, 0.0, 27.0]], "adsorbate": ["C -0.98 -1.69 1.82", "H -0.98 -1.69 0.73", "F -0.36 -2.78 2.30", "F -2.23 -1.67 2.30", "F -0.34 -0.61 2.30"], "nearest_atoms_of_the_slab": ["H 0.00 0.00 0.00", "H -2.93 -1.69 0.00", "H 0.00 -3.38 0.00", "N -2.71 -1.68 -0.99", "N -0.10 -3.19 -0.99", "N -0.10 -0.18 -0.99", "Ti -1.83 -3.17 -2.05", "Ti -1.83 -0.19 -2.05", "Ti 0.75 -1.68 -2.05", "H -2.71 1.31 0.03", "H 2.49 -1.69 0.03", "H -2.71 -4.69 0.03", "N -2.70 -4.67 -0.99", "N -2.70 1.30 -0.99", "N 2.48 -1.68 -0.99"]}}, "as_the_other_functionals_relaxed_it": {"rev-vdW-DF2": {"lattice_longer_by_percent": 0.1, "distance_from_its_H_to_Ti_ang": 3.33}, "vdW-DF2": {"lattice_longer_by_percent": 2.5, "distance_from_its_H_to_H_ang": 2.16}}, "orbital_levels_from_the_vacuum_eV": {"about": "An empty level within 1.2 eV of the vacuum is left out.", "r²SCAN+rVV10": {"free_adsorbate": {"highest_filled": -9.95}}}, "runs_below": "They are those on the slab with its adsorbate, and any that ran out of memory. The references' had like inputs, and are left out with their warnings. The first steps were stopped after six on purpose, which the DFT code can call a failure.", "run_times": ["relaxations with a learned potential, and not DFT (125 atoms): 27 s on one shared H100.", "search for poses with the learned potential PET-MAD-S 1.6.0 and D3 (125 atoms): 1,236 s on 16 vCPUs (AMD EPYC).", "r²SCAN+rVV10 first steps from several poses in the DFT code, 3 runs (125 atoms): 444 to 1,009 s each on 8 vCPUs (AMD EPYC).", "r²SCAN+rVV10 relaxation, 2 runs (125 atoms): 84 to 128 s each on 8 vCPUs (AMD EPYC, Intel Xeon).", "r²SCAN+rVV10 forces at displaced structures, for vibrations, in the DFT code (125 atoms): 2,482 s on 8 vCPUs (AMD EPYC).", "run in the DFT code that needed more memory: 544 s on 8 vCPUs (Intel Xeon).", "r²SCAN+rVV10 single point (125 atoms): 212 s on 16 vCPUs (AMD EPYC).", "r²SCAN+rVV10 single point, 3 runs (125 atoms): 306 to 427 s each on 8 vCPUs (AMD EPYC, Intel Xeon).", "rev-vdW-DF2 relaxation (125 atoms): 155 s on 8 vCPUs (AMD EPYC).", "rev-vdW-DF2 single point (125 atoms): 121 s on 8 vCPUs (AMD EPYC).", "vdW-DF2 relaxation (125 atoms): 237 s on 8 vCPUs (AMD EPYC).", "vdW-DF2 single point (125 atoms): 148 s on 8 vCPUs (AMD EPYC)."]}